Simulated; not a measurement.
{"formula": "Sr2V2O7", "space_group": "P-1", "property": "Raman spectrum", "method": {"name": "harmonic modes at Γ, from force constants, Born charges and Raman tensors by perturbation theory in r²SCAN, with Placzek's formula for a powder's areas at 532 nm and 300 K, off resonance", "program": "The DFT code, with our own scripts for the modes, their symmetries and their areas", "known_error": "In our tests on 40 insulators, half of 110 measured Raman lines were met within 1.4%, and nine in ten within 7%; the line of largest area was the one that is measured strongest in 8 of 10 crystals (whose spectra we took from memory), and no efficiency was set against a measured one."}, "notes": ["Strongest means of largest area. Widths aren't calculated, and a narrow line may stand taller.", "Only a few kinds of bond are examined in naming a mode's motion, so it may also stretch others.", "The remaining notes are on the crystal's structure and ground state.", "In our tests on thirteen oxides of pentavalent V, the gap in r²SCAN was from 13% narrower than the measured one to 30% wider, and more often wider."], "structure": {"cell": {"a": 7.052, "b": 7.1, "c": 12.979, "alpha": 99.2, "beta": 93.59, "gamma": 90.88}, "sites": [["Sr", "2i", 0.0751, 0.3421, 0.3444], ["Sr", "2i", 0.2472, 0.7336, 0.1535], ["Sr", "2i", 0.3291, 0.2859, 0.6389], ["Sr", "2i", 0.3656, 0.8738, 0.8621], ["V", "2i", 0.158, 0.8189, 0.4173], ["V", "2i", 0.165, 0.196, 0.0891], ["V", "2i", 0.2203, 0.3987, 0.8909], ["V", "2i", 0.4453, 0.8023, 0.6133], ["O", "2i", 0.0089, 0.3266, 0.5455], ["O", "2i", 0.0074, 0.8717, 0.8406], ["O", "2i", 0.0495, 0.971, 0.3506], ["O", "2i", 0.0731, 0.2827, 0.9723], ["O", "2i", 0.0742, 0.4341, 0.7887], ["O", "2i", 0.3003, 0.6748, 0.3406], ["O", "2i", 0.3013, 0.3629, 0.1652], ["O", "2i", 0.3026, 0.6586, 0.6706], ["O", "2i", 0.3043, 0.9363, 0.5305], ["O", "2i", 0.309, 0.0093, 0.0533], ["O", "2i", 0.3133, 0.6032, 0.9576], ["O", "2i", 0.3843, 0.3182, 0.4507], ["O", "2i", 0.3912, 0.2526, 0.8405], ["O", "2i", 0.4586, 0.0338, 0.29]], "relaxed_in": "r²SCAN", "starting_structure": "a calculated one from the Materials Project"}, "values": {"lines_allowed_by_symmetry": 66, "strongest_line_cm-1": 924, "strongest_line_percent_of_area": 20, "strongest_line_efficiency_1e-9_per_cm_per_sr": 160, "total_efficiency_1e-9_per_cm_per_sr": 800, "lines": [{"frequency_cm-1": 46, "symmetry": "Ag", "area_percent_of_strongest": null, "kinetic_energy_and_motion": "Sr 68%, O 18%"}, {"frequency_cm-1": 62, "symmetry": "Ag", "area_percent_of_strongest": 4, "kinetic_energy_and_motion": "Sr 56%, O 27%, V 16%"}, {"frequency_cm-1": 67, "symmetry": "Ag", "area_percent_of_strongest": 4, "kinetic_energy_and_motion": "Sr 65%, O 21%"}, {"frequency_cm-1": 71, "symmetry": "Ag", "area_percent_of_strongest": 10, "kinetic_energy_and_motion": "Sr 65%, O 22%"}, {"frequency_cm-1": 76, "symmetry": "Ag", "area_percent_of_strongest": "<1", "kinetic_energy_and_motion": "Sr 72%, O 15%"}, {"frequency_cm-1": 84, "symmetry": "Ag", "area_percent_of_strongest": 3, "kinetic_energy_and_motion": "Sr 60%, O 22%, V 18%"}, {"frequency_cm-1": 90, "symmetry": "Ag", "area_percent_of_strongest": 1, "kinetic_energy_and_motion": "Sr 61%, O 24%, V 16%"}, {"frequency_cm-1": 95, "symmetry": "Ag", "area_percent_of_strongest": "<1", "kinetic_energy_and_motion": "Sr 48%, O 31%, V 21%"}, {"frequency_cm-1": 97, "symmetry": "Ag", "area_percent_of_strongest": 1, "kinetic_energy_and_motion": "Sr 56%, O 28%, V 16%"}, {"frequency_cm-1": 104, "symmetry": "Ag", "area_percent_of_strongest": 2, "kinetic_energy_and_motion": "Sr 49%, O 30%, V 21%"}, {"frequency_cm-1": 108, "symmetry": "Ag", "area_percent_of_strongest": 4, "kinetic_energy_and_motion": "Sr 47%, O 44%"}, {"frequency_cm-1": 117, "symmetry": "Ag", "area_percent_of_strongest": "<1", "kinetic_energy_and_motion": "Sr 62%, O 21%, V 17%"}, {"frequency_cm-1": 124, "symmetry": "Ag", "area_percent_of_strongest": 2, "kinetic_energy_and_motion": "Sr 47%, O 30%, V 22%"}, {"frequency_cm-1": 135, "symmetry": "Ag", "area_percent_of_strongest": 3, "kinetic_energy_and_motion": "Sr 60%, O 29%"}, {"frequency_cm-1": 138, "symmetry": "Ag", "area_percent_of_strongest": 1, "kinetic_energy_and_motion": "O 55%, V 29%, Sr 16%"}, {"frequency_cm-1": 138, "symmetry": "Ag", "area_percent_of_strongest": 3, "kinetic_energy_and_motion": "O 48%, V 27%, Sr 25%"}, {"frequency_cm-1": 144, "symmetry": "Ag", "area_percent_of_strongest": "<1", "kinetic_energy_and_motion": "O 50%, Sr 29%, V 21%"}, {"frequency_cm-1": 149, "symmetry": "Ag", "area_percent_of_strongest": 3, "kinetic_energy_and_motion": "O 52%, V 26%, Sr 21%"}, {"frequency_cm-1": 155, "symmetry": "Ag", "area_percent_of_strongest": 3, "kinetic_energy_and_motion": "O 42%, Sr 35%, V 23%"}, {"frequency_cm-1": 160, "symmetry": "Ag", "area_percent_of_strongest": 3, "kinetic_energy_and_motion": "O 42%, Sr 38%, V 20%"}, {"frequency_cm-1": 168, "symmetry": "Ag", "area_percent_of_strongest": 2, "kinetic_energy_and_motion": "O 43%, Sr 32%, V 25%"}, {"frequency_cm-1": 176, "symmetry": "Ag", "area_percent_of_strongest": 3, "kinetic_energy_and_motion": "O 47%, V 29%, Sr 25%"}, {"frequency_cm-1": 183, "symmetry": "Ag", "area_percent_of_strongest": 1, "kinetic_energy_and_motion": "O 70%, Sr 19%"}, {"frequency_cm-1": 185, "symmetry": "Ag", "area_percent_of_strongest": 8, "kinetic_energy_and_motion": "O 65%, V 24%; bends V₂O₇ groups"}, {"frequency_cm-1": 194, "symmetry": "Ag", "area_percent_of_strongest": 4, "kinetic_energy_and_motion": "O 59%, Sr 24%, V 17%; bends V₂O₇ groups"}, {"frequency_cm-1": 199, "symmetry": "Ag", "area_percent_of_strongest": 4, "kinetic_energy_and_motion": "O 87%; turns V₂O₇ groups"}, {"frequency_cm-1": 204, "symmetry": "Ag", "area_percent_of_strongest": 2, "kinetic_energy_and_motion": "O 69%, Sr 17%; bends V₂O₇ groups"}, {"frequency_cm-1": 207, "symmetry": "Ag", "area_percent_of_strongest": 4, "kinetic_energy_and_motion": "O 63%, Sr 19%, V 18%; bends V₂O₇ groups"}, {"frequency_cm-1": 213, "symmetry": "Ag", "area_percent_of_strongest": 4, "kinetic_energy_and_motion": "O 68%, Sr 19%"}, {"frequency_cm-1": 224, "symmetry": "Ag", "area_percent_of_strongest": 4, "kinetic_energy_and_motion": "O 85%; bends V₂O₇ groups"}, {"frequency_cm-1": 239, "symmetry": "Ag", "area_percent_of_strongest": 10, "kinetic_energy_and_motion": "O 73%, V 16%; bends V₂O₇ groups"}, {"frequency_cm-1": 255, "symmetry": "Ag", "area_percent_of_strongest": 4, "kinetic_energy_and_motion": "O 79%, V 17%; bends V₂O₇ groups"}, {"frequency_cm-1": 260, "symmetry": "Ag", "area_percent_of_strongest": 20, "kinetic_energy_and_motion": "O 80%; bends V₂O₇ groups"}, {"frequency_cm-1": 270, "symmetry": "Ag", "area_percent_of_strongest": 13, "kinetic_energy_and_motion": "O 78%, V 20%; bends V₂O₇ groups"}, {"frequency_cm-1": 276, "symmetry": "Ag", "area_percent_of_strongest": 28, "kinetic_energy_and_motion": "O 83%; bends V₂O₇ groups"}, {"frequency_cm-1": 288, "symmetry": "Ag", "area_percent_of_strongest": 7, "kinetic_energy_and_motion": "O 79%, V 18%; bends V₂O₇ groups"}, {"frequency_cm-1": 342, "symmetry": "Ag", "area_percent_of_strongest": 5, "kinetic_energy_and_motion": "O 91%; bends V₂O₇ groups"}, {"frequency_cm-1": 345, "symmetry": "Ag", "area_percent_of_strongest": 5, "kinetic_energy_and_motion": "O 92%; bends V₂O₇ groups"}, {"frequency_cm-1": 350, "symmetry": "Ag", "area_percent_of_strongest": 4, "kinetic_energy_and_motion": "O 93%; bends V₂O₇ groups"}, {"frequency_cm-1": 356, "symmetry": "Ag", "area_percent_of_strongest": 17, "kinetic_energy_and_motion": "O 90%; bends V₂O₇ groups"}, {"frequency_cm-1": 368, "symmetry": "Ag", "area_percent_of_strongest": 20, "kinetic_energy_and_motion": "O 87%; bends V₂O₇ groups"}, {"frequency_cm-1": 375, "symmetry": "Ag", "area_percent_of_strongest": 9, "kinetic_energy_and_motion": "O 90%; bends V₂O₇ groups"}, {"frequency_cm-1": 378, "symmetry": "Ag", "area_percent_of_strongest": 10, "kinetic_energy_and_motion": "O 86%; bends V₂O₇ groups"}, {"frequency_cm-1": 390, "symmetry": "Ag", "area_percent_of_strongest": 5, "kinetic_energy_and_motion": "O 87%; bends V₂O₇ groups"}, {"frequency_cm-1": 391, "symmetry": "Ag", "area_percent_of_strongest": 5, "kinetic_energy_and_motion": "O 86%; bends V₂O₇ groups"}, {"frequency_cm-1": 398, "symmetry": "Ag", "area_percent_of_strongest": 17, "kinetic_energy_and_motion": "O 88%; bends V₂O₇ groups"}, {"frequency_cm-1": 403, "symmetry": "Ag", "area_percent_of_strongest": "<1", "kinetic_energy_and_motion": "O 88%; bends V₂O₇ groups"}, {"frequency_cm-1": 405, "symmetry": "Ag", "area_percent_of_strongest": 7, "kinetic_energy_and_motion": "O 84%, V 15%; bends V₂O₇ groups"}, {"frequency_cm-1": 415, "symmetry": "Ag", "area_percent_of_strongest": 2, "kinetic_energy_and_motion": "O 88%; bends V₂O₇ groups"}, {"frequency_cm-1": 419, "symmetry": "Ag", "area_percent_of_strongest": 6, "kinetic_energy_and_motion": "O 88%; bends V₂O₇ groups"}, {"frequency_cm-1": 599, "symmetry": "Ag", "area_percent_of_strongest": 8, "kinetic_energy_and_motion": "O 63%, V 37%; stretches V–O symmetrically"}, {"frequency_cm-1": 600, "symmetry": "Ag", "area_percent_of_strongest": 8, "kinetic_energy_and_motion": "O 65%, V 35%; stretches V–O symmetrically"}, {"frequency_cm-1": 725, "symmetry": "Ag", "area_percent_of_strongest": 5, "kinetic_energy_and_motion": "O 74%, V 26%; stretches V–O antisymmetrically"}, {"frequency_cm-1": 741, "symmetry": "Ag", "area_percent_of_strongest": 4, "kinetic_energy_and_motion": "O 73%, V 27%; stretches V–O antisymmetrically"}, {"frequency_cm-1": 828, "symmetry": "Ag", "area_percent_of_strongest": 2, "kinetic_energy_and_motion": "O 71%, V 29%; stretches V–O antisymmetrically"}, {"frequency_cm-1": 839, "symmetry": "Ag", "area_percent_of_strongest": 3, "kinetic_energy_and_motion": "O 71%, V 29%; stretches V–O antisymmetrically"}, {"frequency_cm-1": 851, "symmetry": "Ag", "area_percent_of_strongest": 1, "kinetic_energy_and_motion": "O 67%, V 33%; stretches V–O antisymmetrically"}, {"frequency_cm-1": 864, "symmetry": "Ag", "area_percent_of_strongest": 7, "kinetic_energy_and_motion": "O 71%, V 29%; stretches V–O antisymmetrically"}, {"frequency_cm-1": 868, "symmetry": "Ag", "area_percent_of_strongest": 9, "kinetic_energy_and_motion": "O 74%, V 26%; stretches V–O"}, {"frequency_cm-1": 882, "symmetry": "Ag", "area_percent_of_strongest": 2, "kinetic_energy_and_motion": "O 85%; stretches V–O"}, {"frequency_cm-1": 898, "symmetry": "Ag", "area_percent_of_strongest": 6, "kinetic_energy_and_motion": "O 80%, V 20%; stretches V–O"}, {"frequency_cm-1": 905, "symmetry": "Ag", "area_percent_of_strongest": 8, "kinetic_energy_and_motion": "O 77%, V 22%; stretches V–O"}, {"frequency_cm-1": 911, "symmetry": "Ag", "area_percent_of_strongest": 21, "kinetic_energy_and_motion": "O 81%, V 19%; stretches V–O"}, {"frequency_cm-1": 924, "symmetry": "Ag", "area_percent_of_strongest": 100, "kinetic_energy_and_motion": "O 80%, V 20%; stretches V–O"}, {"frequency_cm-1": 926, "symmetry": "Ag", "area_percent_of_strongest": 28, "kinetic_energy_and_motion": "O 75%, V 25%; stretches V–O"}, {"frequency_cm-1": 937, "symmetry": "Ag", "area_percent_of_strongest": 9, "kinetic_energy_and_motion": "O 71%, V 29%; stretches V–O antisymmetrically"}], "optical_modes_by_where_symmetry_allows_them": {"Raman": "66Ag", "infrared": "63Au"}, "mean_electronic_permittivity": 3.42}, "ground_state": {"method": "r²SCAN", "program": "dft", "energy_above_hull_meV_per_atom": 0, "magnetic_order": "none"}, "notes_on_the_results": {"notes": ["Its lines under 50 cm⁻¹ aren't counted among the strongest, in the shares or in the efficiencies. They lie close to the laser's own line, and their areas go nearly as the inverse square of an unsure frequency. As calculated, and in percent of the strongest line above 50 cm⁻¹, the area is 7 at 46 cm⁻¹.", "A spectrum might not resolve the strongest and the line at 925.9 cm⁻¹. As one line, they would have an efficiency of 204 × 10⁻⁹ per cm and steradian, but only vibrations that symmetry makes equal count as one line here.", "In the vibration at 924 cm⁻¹, with the largest move of an atom taken as 0.1 Å, the first-order changes of length include −0.03 to +0.12 Å for V–O (1.66 to 1.82 Å long, and changing most at 1.66) and −0.07 to 0.00 Å for Sr–O (2.48 to 2.97 Å long, and changing most at 2.71).", "For the three strongest lines above 50 cm⁻¹, the sites with at least 15% of the kinetic energy are: O2 (21%), O3 (19%) and O7 (15%) in the Ag line at 924 cm⁻¹; O7 (22%) and O11 (21%) in the Ag line at 926 cm⁻¹; O10 (26%) and O11 (19%) in the Ag line at 276 cm⁻¹. An element's sites are numbered in the structure's order.", "A separate calculation of its harmonic spectrum, by frozen waves, found no imaginary mode at its own wavevectors."]}, "run_times": {"this_property": ["r²SCAN DFPT Γ-point phonons, permittivity and Born charges with their ground state (44 atoms, 18 k-points, further k-points of its own for the field's response): 2.4 min on 16 vCPUs (AMD EPYC).", "r²SCAN DFPT Raman tensors and χ⁽²⁾ with their ground state (44 atoms, 18 k-points, further k-points of its own for the field's response): 3.2 min on 16 vCPUs (AMD EPYC).", "Together these used 88 vCPU-minutes."]}}